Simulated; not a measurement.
{"formula": "CuScTe2", "space_group": "R3m", "property": "relaxed structure and formation energy", "method": {"name": "r²SCAN+rVV10", "program": "dft"}, "notes": ["A learned potential took the relaxation's first steps, and DFT finished it. No distortion of lower symmetry was looked for, except any that an order of spins or orbitals brings, so the crystal may be unstable against one.", "The hull is built from a list of measured and predicted phases of these elements, in the same method. Most of those were relaxed by a learned potential and then loosely by DFT, which in a few left the potential's cell as it was.", "In our tests the cohesive energies of 22 transition metals missed by 0.4 eV per atom on average, and a compound carries its elements' errors in proportion.", "A label such as Te1 counts that element's sites, in the structure's order.", "The formation energy is relative to fcc Cu, hcp Sc (ferromagnetic in r²SCAN+rVV10, unlike the real metal; the moments lower that metal by about 40 meV per Sc atom) and trigonal Te.", "r²SCAN+rVV10 puts Cu's and Ag's filled d levels too high, so such a compound's gap is typically 0.6 to 1.1 eV too narrow, and can close.", "With spin–orbit coupling a gap in r²SCAN+rVV10 is usually too narrow, so it needn't be nearer the real one than the gap without."], "caution": "Some of these results are doubtful; see the notes after them.", "structure": {"cell": {"a": 4.172, "c": 20.705}, "sites": [["Cu", "3a", 0, 0, 0], ["Sc", "3a", 0, 0, 0.135], ["Te", "3a", 0, 0, 0.3793], ["Te", "3a", 0, 0, 0.8772]], "relaxed_in": "r²SCAN+rVV10", "before_relaxation": {"source": "a guess, made by putting other elements into another crystal's structure, and relaxing or resizing it with learned potentials", "space_group": "R3m", "cell": {"a": 4.197, "c": 20.729}, "sites": [["Cu", "3a", 0, 0, 0], ["Sc", "3a", 0, 0, 0.135], ["Te", "3a", 0, 0, 0.38], ["Te", "3a", 0, 0, 0.877]]}}, "values": {"formation_energy_eV_per_atom": -0.918, "energy_above_hull_meV_per_atom": 8, "cohesive_energy_eV_per_atom": 4.26, "band_gap_eV": 0.17, "gap_is_direct": false, "least_direct_gap_eV": 0.81, "density_g_per_cm3": 5.8, "volume_Å3_per_atom": 26.01, "magnetic_order": "none", "formation_energy_with_spin_orbit_eV_per_atom": -0.909, "band_gap_with_spin_orbit_eV": 0.0, "states_at_fermi_level_with_spin_orbit_per_eV_per_atom": null, "dimensions_of_bonding": 3, "is_polar": true, "nearest_neighbours_Å": {"Cu–Te": 2.54, "Cu–Sc": 2.79}, "neighbours": {"Cu": "4 Te (1 at 2.54 and 3 at 2.59 Å) and 1 Sc at 2.79 Å [CuTe₄ tetrahedron]", "Sc": "1 Cu at 2.79 Å and 6 Te (3 at 2.87 and 3 at 3.03 Å) [ScTe₆ octahedron, angles 87 to 93°]", "Te1": "3 Cu at 2.59 Å and 3 Sc at 3.03 Å", "Te2": "1 Cu at 2.54 Å and 3 Sc at 2.87 Å"}, "lowest_mixture_of_other_formulas": [{"formula": "Sc2Te3", "space_group": "Fddd", "share_of_atoms": 0.625, "formation_energy_eV_per_atom": -1.442, "structure_is_from": "the Materials Project"}, {"formula": "Cu7Te4", "space_group": "P-3m1", "share_of_atoms": 0.344, "formation_energy_eV_per_atom": -0.071, "structure_is_from": "OQMD"}, {"formula": "Cu", "share_of_atoms": 0.031}], "energy_above_that_mixture_meV_per_atom": 8}, "notes_on_the_results": {"notes": ["The values with spin–orbit coupling rest on a further run, with no atom moved. All the others leave it out. The states vary steeply with energy near the Fermi level, so their average can be far from the density at that level itself.", "With a gap as narrow as this crystal's, r²SCAN+rVV10 can put the wrong valley lowest, as it does in Ge.", "Through its 4 Te, Cu shares a face with 1 Sc, and corners with 6 Cu (Cu–Te–Cu 107°) and 9 Sc. Through its 6 Te, Sc shares a face with 1 Cu, edges with 6 Sc, and corners with 9 Cu.", "Another structure of this formula, one built by analogy with a form of CuScSe₂, in space group C2/m, lies 6 meV per atom above the crystal.", "The relaxed crystal is itself among the listed phases, one built by analogy with a form of AgScS₂.", "No moments survive from a start with parallel spins.", "The band gap is indirect, from Γ to the zone-boundary point k = (0, 0.5, 1). The least direct gap lies at Γ. Here k is in the reciprocal axes of the conventional cell.", "With spin–orbit coupling it has no gap, as the valence and conduction bands overlap by at least 0.05 eV."], "on_the_method": {"known_error": "On compounds with a large volume per atom in our tests, it missed measured formation enthalpies by 0.06 eV per atom and volumes by 1.7% on average. Its competing phases and elements may have used any of our builds. Put on one zero, their energies agreed within 0.13 meV per atom in nine of ten, but about one magnetic run in fifty ended in another state."}}, "run_times": {"relaxation_and_ground_state": ["The learned potential PET-MAD, first guess at the structure, which DFT may not use (4 atoms): 15 s on 4 vCPUs (AMD EPYC).", "r²SCAN+rVV10 single point, 5 runs (4 atoms): from 6 s (108 k-points, light settings) to 9 s (392 k-points) on 4 vCPUs (AMD EPYC), summing to 39 s.", "r²SCAN+rVV10 relaxation (4 atoms, 196 k-points, 5 steps): 9 s on 4 vCPUs (AMD EPYC).", "r²SCAN+rVV10 single point with band energies, 2 runs (4 atoms, 256 k-points): 7 s (bands at 20 k-points) and 17 s (bands at 150 k-points) on 4 vCPUs (AMD EPYC).", "r²SCAN+rVV10+SOC single point with band energies (4 atoms, 108 k-points, bands at 9 k-points): 8 s on 4 vCPUs (AMD EPYC).", "r²SCAN+rVV10+SOC single point with density of states (4 atoms, 1,372 k-points): 21 s on 16 vCPUs (AMD EPYC).", "Together these used 12 vCPU-minutes."]}}